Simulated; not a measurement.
{"formula": "Sc3Te4", "space_group": "Cmmm", "property": "electric field gradients and quadrupole couplings", "method": {"name": "r²SCAN+rVV10", "program": "dft", "known_error": "In our tests on 74 crystals, 83 quadrupole couplings of various elements lay typically 10% from the measured ones, and within 25% four times in five, though small ones can be far off."}, "notes": ["The gradients are for atoms at rest. Vzz is the tensor's principal value of largest size. A coupling is the size of eQVzz/h, for the isotope's tabulated quadrupole moment Q (Stone, IAEA, INDC(NDS)-0833, 2021). A site's number counts its element's sites in the structure's order.", "Spin–orbit coupling is left out, which can move the gradients at and beside Te. In our tests it moved some heavy elements' by next to nothing, and Bi's in Bi₂Se₃ by over half."], "caution": "Some of these results are doubtful; see the notes after them.", "structure": {"cell": {"a": 8.321, "b": 11.494, "c": 4.108}, "sites": [["Sc", "2a", 0, 0, 0], ["Sc", "4f", 0.25, 0.25, 0.5], ["Te", "4h", 0.251, 0, 0.5], ["Te", "4i", 0, 0.257, 0]], "relaxed_in": "r²SCAN+rVV10", "starting_structure": "a calculated one from the Alexandria database"}, "values": {"sites": {"Sc1": {"Vzz_1e21_V_per_m2": 0.78, "asymmetry": 0.98, "isotope": "45Sc", "quadrupole_coupling_size_MHz": 4.16, "highest_NQR_line_MHz": 0.799}, "Sc2": {"Vzz_1e21_V_per_m2": -1.3, "asymmetry": 0.12, "Vzz_axis": "at 16° to its shortest bond (to Te)", "isotope": "45Sc", "quadrupole_coupling_size_MHz": 6.91, "highest_NQR_line_MHz": 1.48}, "Te1": {"Vzz_1e21_V_per_m2": 3.9, "asymmetry": 0.34}, "Te2": {"Vzz_1e21_V_per_m2": -5.99, "asymmetry": 0.13}}}, "ground_state": {"method": "r²SCAN+rVV10", "program": "dft", "energy_above_hull_meV_per_atom": 19, "magnetic_order": "none"}, "notes_on_the_results": {"notes": ["At Te1 and Te2, a coarser mesh of k-points may change the gradient by up to a quarter, or by 0.04 × 10²¹ V/m² where it is small.", "Where the asymmetry is near 1, Vzz's sign and axis say little.", "The remaining notes are on the crystal's structure and ground state.", "The crystal lies 19 meV per atom above another structure of this formula, one built by analogy with a form of Y₃Te₄, in space group Pbam."]}, "run_times": {"this_property": ["r²SCAN+rVV10 single point with electric field gradients, 2 runs (7 atoms): 12 s (960 k-points) and 19 s (2,000 k-points) on 16 vCPUs (AMD EPYC)."]}}